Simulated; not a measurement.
{"formula": "NiS6F2", "space_group": "C2/m", "property": "lattice thermal conductivity", "of": {"temperature_K": 600}, "method": {"name": "the phonons' Boltzmann equation with three-phonon, four-phonon and isotope scattering, and wave-like tunnelling between branches, on forces from r²SCAN+rVV10", "program": "The DFT code, phono3py 4.13 and FourPhonon 1.3, with our own scripts for the force constants", "known_error": "In our tests near 300 K, some in PBEsol, crystals that were too anharmonic for this method or had imaginary modes came out at 0.3 to 4 times the measured value."}, "notes": ["The crystal is taken as perfectly ordered, and any mixing of its elements on one kind of site, as in a solid solution, would usually lower the conductivity, and greatly if their masses differ widely.", "An element's sites are numbered in the order in which the structure lists them.", "Wavevectors q are in the reciprocal axes of the conventional cell.", "The remaining notes are on the crystal's structure and ground state.", "The gap in r²SCAN+rVV10 is typically 20 to 30% too narrow, by our tests."], "caution": "Some of these results are doubtful; see the notes after them.", "values": {"conductivity_W_per_m_K": null}, "structure": {"cell": {"a": 7.801, "b": 11.214, "c": 4.044, "beta": 108.67}, "sites": [["Ni", "2a", 0, 0, 0], ["S", "4i", 0.2446, 0, 0.4552], ["S", "8j", 0.1214, 0.3534, 0.6883], ["F", "4g", 0, 0.1592, 0]], "relaxed_in": "r²SCAN+rVV10", "starting_structure": "a calculated one from the Open Quantum Materials Database"}, "ground_state": {"method": "r²SCAN+rVV10", "program": "dft", "energy_above_hull_meV_per_atom": 211, "magnetic_order": "none"}, "notes_on_the_results": {"notes": ["The conductivity isn't settled, since at 600 K the calculated widths of its phonons are on average 13.1% of their frequencies, and we trust this perturbation theory only up to 8%. Without four-phonon scattering, whose calculated rates are unsure once they are so high, the mean width would be 3.2%. The fitted force constants give no imaginary phonon.", "Much of the heat would pass by tunnelling between modes, which this method overestimates in a crystal of weakly bound layers, chains or molecules. The solution itself came to 0.89 W/(m K), as a mean over directions. That and the figures below may be far off, and count as no values. In our tests, crystals that were too anharmonic mostly came out at 0.4 to 0.9 times their measured conductivities, but CuI at 4 times. The force constants were fitted to the forces in 158 randomly displaced supercells, with Born charges found by perturbation theory with r²SCAN.", "By direction, the solution came to 1.40 W/(m K) along a, 0.62 along b and 0.31 along c, and its principal values are 0.25, 0.62 and 1.79. The lowest lies 12° from c. The lowest isn't settled, since much of it is tunnelling between modes, which this method overestimates across weakly bound layers or chains. The middle principal value, 0.62, may be too high, since 59% of it is tunnelling between modes, which this method overestimates across weakly bound chains or molecules.", "The heat capacity is 2.13 MJ/(m³ K). In displacements as large as classical thermal motion's, the cubic forces are 23% of the harmonic ones. The strongest bonds set that figure, which says little of a loosely held atom. Over all the modes, most of which carry little heat, the phonons' widths are on average 13.1% of their frequencies, and would be 3.2% without four-phonon scattering. Four-phonon collisions make 41% of the scattering of those that carry the heat.", "Half of the heat is carried by phonons below 74 cm⁻¹, and nine tenths below 164, in a spectrum that reaches 644 and whose widest gap runs from 549 to 624. Half is carried by free paths of over 2.9 nm, in modes that hold 1.8% of the heat capacity. Half is carried by phonons that are faster than 2.5 km/s, and half by those that live longer than 0.91 ps. These medians follow whichever modes still carry the heat, so more scattering can raise them.", "By frequency, in steps of 20 cm⁻¹ from zero, the shares of the heat are 9, 24, 12, 6, 5, 11, 13, 8, 6 and 2%, with 3% above 200. By branch, counted from the lowest at each wavevector, the first 6 carry 10, 21, 20, 2, 3 and 4%, and the other 21 together 41%.", "These are the 8 modes with the largest shares of the heat on this mesh of 1,050 wavevectors, each with its number of equivalent wavevectors, its frequency, speed and lifetime, and their joint share: branch 3 at q = (0, 0, 1/15), ×2, 23 cm⁻¹, 5.7 km/s, 8.7 ps, 4.0%; branch 3 at q = (1/7, 0, −1/15), ×2, 24 cm⁻¹, 5.3 km/s, 5.6 ps, 2.4%; branch 3 at q = (0, 1/5, 1/15), ×4, 30 cm⁻¹, 4.3 km/s, 4.5 ps, 2.1%; branch 2 at q = (0, 0, 1/15), ×2, 14 cm⁻¹, 2.5 km/s, 20 ps, 1.7%; branch 3 at q = (0, 1/5, 0), ×2, 24 cm⁻¹, 4.0 km/s, 5.7 ps, 1.4%; branch 3 at q = (1/7, 1/5, 0), ×4, 44 cm⁻¹, 5.4 km/s, 1.6 ps, 1.2%; branch 2 at q = (0, 1/5, 0), ×2, 14 cm⁻¹, 2.4 km/s, 14 ps, 1.2%; branch 2 at q = (1/7, 0, −1/15), ×2, 19 cm⁻¹, 2.5 km/s, 11 ps, 1.1%. The modes nearest Γ also stand for the longer waves that the mesh misses, so their shares, and those of the lowest frequencies, depend on the mesh. The four-phonon rates are sampled at random, so the lifetime and share of a mode that is scattered mostly that way can be far off.", "It would be 90% higher without four-phonon scattering, the same with one isotope of each element, and the same by relaxation times, which treat every collision as resisting the flow. The rise without four-phonon scattering is more than those collisions' share suggests, partly since it rests on modes with little other scattering, which are sampled coarsely. Tunnelling between modes gives 35% of it, or 0.31 W/(m K), which is left out of the shares of the heat above. Our own correction for the longest sound waves, which phono3py's mesh samples poorly, gives 6% of the conductivity. In grains of 100 nm, whose walls scatter every phonon, it is 0.84 W/(m K), or 94% as much. That includes 0.31 W/(m K) of tunnelling, which was calculated again with the walls' scattering added to the modes' widths. Of the heat in those grains, tunnelling aside, half is carried below 89 cm⁻¹ and nine tenths below 166, and the lowest three branches carry 47%. Tunnelling isn't calculated again for the mean values without four-phonon scattering and with one isotope of each element, but is held at 0.31 W/(m K).", "By the fitted force constants, the lowest optical mode at Γ is 65 cm⁻¹, with 65% of its kinetic energy on F and 35% on S (33% on S2); and the lowest mode of the waves that double the cell, at q = (1/2, 1/2, 0), is 41 cm⁻¹, moving the atoms mostly along c, with 70% of its kinetic energy on S (50% on S2 and 20% on S1) and 30% on F. A mode can be low because its atoms are heavy, so these shares needn't show which atom is held most loosely.", "At 600 K its phonons are strongly damped. Heat then also shifts their frequencies, which is left out, and can change the value by a third or more.", "A separate calculation of its harmonic spectrum, by frozen waves, found no imaginary mode at its own wavevectors.", "The remaining notes are on the crystal's structure and ground state.", "The crystal's relaxation began in space group P-1 with 9 atoms in the primitive cell, and ended within 0.03 Å of the higher symmetry of space group C2/m."]}, "run_times": {"this_property": ["Drawing of randomly displaced supercells: 1 s on 4 vCPUs (AMD EPYC).", "r²SCAN+rVV10 single point, 132 runs: from 6 s (27 atoms, 18 k-points) to 24 s (45 atoms, 32 k-points) on 16 vCPUs (AMD EPYC), summing to 21 min.", "r²SCAN+rVV10 single point, 30 runs (27 atoms, 12 k-points): 12 to 19 s each on 4 vCPUs (AMD EPYC), summing to 7.3 min.", "r²SCAN DFPT permittivity and Born charges with their ground state (9 atoms, 160 k-points, further k-points of its own for the field's response): 29 s on 16 vCPUs (AMD EPYC).", "phono3py and FourPhonon, phonon Boltzmann transport with three-phonon scattering and randomly sampled four-phonon processes, after a fit of force constants to given forces (9 atoms, 1,050 three-phonon q-points): 3.7 min on 16 vCPUs (Intel Xeon).", "Together these used 7.1 vCPU-hours."]}}